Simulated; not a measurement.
{"formula": "Y2Rh4GaSi3", "space_group": "P-4m2", "property": "vacancy", "of": {"defect": "Rh vacancy", "site": ["Rh", "2g", 0, 0.5, 0.6357], "charge": 0}, "method": {"name": "r²SCAN supercell, relaxed in a fixed cell", "program": "dft", "known_error": "In 25 pure metals the vacancy's energy was 0.3 eV from the measured one on average and up to 1.1 eV off; no alloy or metallic compound was checked, and of magnetic compounds only two oxides, whose O vacancies were 0.3 and 0.9 eV too high."}, "notes": ["It is in a supercell of 80 atoms that repeats every 11.6 Å.", "In the compound the chemical potential of Rh is at most its element's, and wherever it is lower, the vacancy costs less by as much.", "An element's sites are numbered in the order in which the structure lists them."], "values": {"formation_energy_with_its_atom_put_in_its_element_eV": 1.12, "the_same_with_no_atom_moved_eV": 2.3, "element_as": "fcc Rh (space group Fm-3m)", "change_of_net_moment_muB": 0.0}, "structure": {"cell": {"a": 4.116, "c": 9.829}, "sites": [["Y", "2g", 0, 0.5, 0.2527], ["Rh", "1a", 0, 0, 0], ["Rh", "1b", 0.5, 0.5, 0], ["Rh", "2g", 0, 0.5, 0.6357], ["Ga", "1c", 0.5, 0.5, 0.5], ["Si", "1d", 0, 0, 0.5], ["Si", "2g", 0, 0.5, 0.8728]], "relaxed_in": "r²SCAN", "starting_structure": "a calculated one from the Alexandria database"}, "ground_state": {"method": "r²SCAN", "program": "dft", "energy_above_hull_meV_per_atom": 42, "magnetic_order": "none"}, "notes_on_the_results": {"notes": ["Of the sites that DFT relaxed, the cheapest is Rh3.", "Relaxing moves the nearest atoms: 3 Si by 0.08 Å outwards on average; 2 Ga by 0.86 Å inwards. The distances that shorten by 0.4 Å or more, to under 3.6 Å, are 1 Ga–Ga from 4.12 to 2.67 Å, 4 Rh–Rh from 3.95 to 3.27 Å, 2 Rh–Rh from 4.12 to 3.47 Å and 2 Ga–Si from 4.20 to 3.57 Å.", "A learned potential (PET-OMat) gave DFT its first guess, and found no other low minimum by pushing the atoms around this vacancy. From the undistorted crystal, DFT reached the same energy. Further sites were relaxed only with that potential, which puts Rh1 and Rh2 higher, though it can misrank them."]}, "run_times": {"this_property": ["The learned potential PET-OMat, relaxations of a supercell with a vacancy (79 atoms, 3 defect positions): 50 s on 16 vCPUs (AMD EPYC).", "r²SCAN relaxation in a fixed cell, 3 runs (16 k-points): from 84 s (79 atoms, 9 steps) to 2.4 min (79 atoms, 8 steps) on 16 vCPUs (Intel Xeon), summing to 6.2 min.", "r²SCAN single point, 6 runs (79 atoms): from 23 s (16 k-points) to 4.2 min (5×5×5 k-mesh) on 16 vCPUs, summing to 11 min.", "r²SCAN single point, 2 runs (10 atoms): 12 s (128 k-points) and 41 s (1,000 k-points) on 4 vCPUs (Intel Xeon).", "Together these used 4.7 vCPU-hours.", "Its runs, timed or not, include those on the perfect crystal, but not any shared ones behind its element's energy."]}}